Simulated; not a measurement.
{"formula": "SrCaCuGe3", "space_group": "Fmmm", "property": "orbital make-up of the electronic states", "method": {"name": "r²SCAN, with Löwdin's projections of the states", "program": "our DFT code", "known_error": "In our tests on 61 crystals, our DFT code and VASP agreed within 0.05 eV on a centre and 1 point on a share nine times in ten, but another choice of orbitals often changes a share by 10 to 60% of itself, and typically moves a centre by 0.1 eV, or by 0.3 for an early metal's d and 0.7 for a metal's p."}, "notes": ["Our DFT code projects the states on free atoms' orbitals, made orthogonal by Löwdin's method, and our own script averages over energy, so counts and shares are approximate.", "A shell's centre is the mean energy of the middle 80% of its filled states, over all its element's atoms, and its marks are the means around their 10% and 90% points. Its count includes its share of the bonds, so a formally empty shell has one too.", "Energies are from the Fermi level, and states are counted down to −12 eV, or −17 for Ge 4s and Ge 4p. A shell may have gaps between its marks, so its centre is a mean and needn't be a level. Weight in a distant band can pull a mark far out, and the centre too.", "Densities of states are of both spins, and are converged to about 5%, except beside narrow peaks and in dips. Those at the Fermi level are averaged over about 0.1 eV, so beside a steep edge they take in its tail.", "The rest of the states lies in shells that aren't named, such as most elements' outer s, or in no orbital, as between the atoms. Most metals' empty p shells aren't projected on, so their neighbours' counts and shares take in part of that weight.", "The empty d shells of Sr and Ca are projected on for the shares, and not for the counts.", "The d shells of Sr and Ca are wide enough to take in part of the neighbours' states, so their weight at the Fermi level can be too high."], "values": {"filled_shells": {"Cu 3d": {"electrons_per_atom": 9.8, "centre_eV": -3.36, "lower_mark_eV": -4.0, "upper_mark_eV": -2.5}, "Ge 4s": {"electrons_per_atom": 1.5, "centre_eV": -8.9, "lower_mark_eV": -11.2, "upper_mark_eV": -4.2}, "Ge 4p": {"electrons_per_atom": 3.4, "centre_eV": -2.81, "lower_mark_eV": -6.8, "upper_mark_eV": -0.7}}, "states_at_the_fermi_level_per_eV_per_atom": 0.14, "mean_states_per_eV_per_atom_in_ranges_from_the_fermi_level": {"−1.5 to 0 eV": 0.35, "−0.3 to 0 eV": 0.21, "0 to 0.3 eV": 0.17, "0 to 1.5 eV": 0.29}, "shares_at_the_fermi_level_percent": {"Ge 4p": 47, "Sr 4d": 25, "Ca 3d": 15, "Cu 3d": 4, "Ge 4s": 1, "the rest": 8}, "states_at_the_fermi_level_per_eV_per_atom_of_its_element": {"Sr 4d": 0.21, "Ca 3d": 0.12, "Cu 3d": 0.033, "Ge 4s": 0.002, "Ge 4p": 0.13}}, "structure": {"cell": {"a": 8.336, "b": 9.018, "c": 14.506}, "sites": [["Sr", "8f", 0.25, 0.25, 0.25], ["Ca", "8h", 0, 0.2421, 0], ["Cu", "8i", 0, 0, 0.3332], ["Ge", "8i", 0, 0, 0.168], ["Ge", "16n", 0.2409, 0, 0.4164]], "relaxed_in": "r²SCAN", "starting_structure": "a calculated one from the Open Quantum Materials Database"}, "ground_state": {"method": "r²SCAN", "program": "our DFT code", "energy_above_hull_meV_per_atom": 13, "magnetic_order": "none"}, "notes_on_the_results": {"notes": ["Within 1.5 eV of the Fermi level the density of states, per eV and atom and averaged over about 0.1 eV, is highest (0.58) at −0.90 eV. It stays above half of that from −1.18 to −0.28 eV. Within 1.5 eV of the Fermi level it is lowest (0.14) at +0.05 eV.", "The remaining notes are on the crystal's structure and ground state.", "Another structure of this formula, one from OQMD in space group Fmmm too but with its atoms arranged differently, lies 12 meV per atom below the crystal."]}, "run_times": {"this_property": ["Our DFT code, r²SCAN single point with density of states, 2 runs (12 atoms, 7×7×7 k-mesh, 12×12×12 k-mesh for the density of states): 36 to 43 s each on 16 vCPUs (AMD EPYC).", "Of these, the runs added for the analysis of the shells (methods run: r²SCAN) used 9.6 vCPU-minutes.", "Of these, the runs added for the analysis of the Fermi level (methods run: r²SCAN) used 11 vCPU-minutes.", "A calculation may also rest on runs that weren't added for it."]}}